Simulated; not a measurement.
{"what": "The passage of one Ne atom from the gas through monolayer 1H-MoSe₂ with one Mo vacancy.", "series": ["Gases through monolayer 1H-MoSe₂ with one Mo vacancy (the gas changes)", "Ne through openings in monolayer 1H-MoSe₂ (the opening changes)", "Ne through sheets with one metal vacancy (the sheet changes)"], "method": "Plane-wave PAW DFT in VASP 6.6.1, with Gaussian smearing of 0.01 eV, and a correction of the energy for the cell's dipole. Structures, and every value that names no other method, are from r²SCAN+rVV10 on Γ alone, at its own lattice constant. Structures, paths and vibrations are on quicker settings (450 eV, coarser grids and softer datasets), and the values under energies are single points at 500 eV. At each minimum and top the next lower total moment was tried too. So was the next higher, if the free guest and the empty sheet have that much, if moments were opposed, or if the gap for turning a spin was under 1.2 eV. Where a low-lying state had two or more unpaired electrons on separate atoms, one start with those opposed was tried as well. The values of HSE06+D3(BJ), rev-vdW-DF2, RPBE+D3(0) are single points at those structures, from r²SCAN+rVV10's lowest spin state and any of another total within 0.4 eV, and not their own minima or saddles. D3 is added by the library dftd3, with no three-body term. Each value under energies includes the change that r²SCAN+rVV10 gave on a shifted 2×2 k-mesh. The periodic cell is neutral, with one guest, and the sheet free-standing, with no substrate or field. Spin is collinear, with no spin–orbit coupling. Energies are static, with no zero-point or thermal terms, except where they say so.", "search": "The learned potential PET-MAD-S 1.6 proposed the structures. It relaxed the gas from 36 random places and turns within the sheet, each at a fixed height and within 2.1 Å of the defect's middle, and from ten above it. From 3 of the lowest of those in which the gas and the sheet stayed whole, it pulled the gas out to both sides, which gave 3 whole ways through. r²SCAN+rVV10 followed the lowest from end to end, by our own optimiser: each image was relaxed across the path, with a spring to its proposed place, and the saddles of any highest humps were then converged with no spring. A saddle's order was tested only in the gas's own vibrations. Minima were relaxed in r²SCAN+rVV10 with every atom free and the cell fixed. No way was tried on which the gas comes out in pieces or changes atoms with the sheet, and reactions weren't searched for, so a lower route or minimum may exist.", "lab_check": "This kind missed four of its five marks against measurements, in r²SCAN+rVV10, one of them only for want of two rates. The barriers out of bilayer silica's cage for Ar, Kr and Xe are 1% under, 11% over and 22% over those that we infer from release temperatures on Ru (Zhong et al., Adv. Funct. Mater. 29, 1806583), so their rise from Ar to Xe is 57% too steep. Ten wells on graphene are 19% deeper in all than values scaled from graphite's, and neon's twice as deep. Three wells' heights are within 4%. Of twelve measured limits on rates through perfect sheets, ten are met, and for two we have no rate. We found no measured barrier for a known vacancy, boundary or hole, so those are unchecked.", "known_errors": "The search can miss a lower path or minimum. Eight random cases were searched again, harder and from another seed: seven gave the same within 2 meV, and one a top 16% higher. In cells 1.8 times as large, three cases on graphene and h-BN had tops and wells within 7%. The other functionals are at the main one's lattice constant, so part of their spread is strain. In graphene and h-BN, RPBE gains about 0.8 eV for each Å by which the sheet's bonds lengthen in all, which can be most of a low barrier, and rev-vdW-DF2 a third of that. On the chalcogenides that turns the relaxations' noise into up to 0.01 eV, or all of helium's well. ", "definitions": "Energies count from the free, relaxed gas and the empty sheet, unless they say otherwise. The path runs from above the sheet to below it. A height is that of the gas's centre of mass over the sheet's middle plane, as that lies about the opening. A well is a minimum in which the gas is whole, and none of its atoms lies within 1.2 times their covalent radii's sum of one of the sheet's. A minimum that fails that test counts as bonded, but for a noble gas's. The energy that is simply called the well's is that of the lowest before the path's first hump, or where the faces are alike, of any deeper one after its last, whose mirror image would come first. One within the opening is any between the first and last humps, and can lie outside the sheet. The contacts are the shortest, and the tightest for the atoms' covalent radii, and needn't be whole shells. An element's widening is the mean move, away from the gas and within the sheet's plane, of its atom that is nearest to the gas and any up to 0.3 Å further.", "doubts": ["Some of these results are doubtful; see the notes after them."], "empty_sheet": {"cell": "Mo26Se54", "lattice_constant_A": 3.308, "faces_are_alike": true, "widest_straight_channel_radius_to_the_nuclei_A": 1.9, "cell_moment_muB": {"r²SCAN+rVV10": 4.0, "HSE06+D3(BJ)": 4.0, "rev-vdW-DF2": 4.0, "RPBE+D3(0)": 4.0}, "largest_opposed_moments_in_the_atoms'_spheres_muB": {"HSE06+D3(BJ)": [0.4, -0.15]}, "gap_between_the_cells_levels_at_Γ_eV": {"r²SCAN+rVV10": 0.37, "HSE06+D3(BJ)": 0.84}, "about": "It was relaxed from the lowest form that an earlier search, in our DFT code, had found from starts near the plain cut. One whose atoms have hopped to other sites could be lower.", "largest_move_as_the_opening_relaxed_A": 0.12}, "free_gas": {"moment_muB": 0}, "outcome": "In r²SCAN+rVV10 the cell's moment at the top isn't that of the empty sheet and the free gas, so the top and any rate assume that the spin changes freely on the way.", "energies": {"top_over_the_free_gas_eV": {"r²SCAN+rVV10": 2.35, "HSE06+D3(BJ)": 2.32, "rev-vdW-DF2": 2.28, "RPBE+D3(0)": 2.62}, "well_over_the_free_gas_eV": {"r²SCAN+rVV10": -0.05, "HSE06+D3(BJ)": -0.044, "rev-vdW-DF2": -0.032, "RPBE+D3(0)": -0.036}, "well_within_the_opening_over_the_free_gas_eV": {"r²SCAN+rVV10": 1.64, "HSE06+D3(BJ)": 1.88, "rev-vdW-DF2": 1.68, "RPBE+D3(0)": 1.88}, "top_over_the_well_eV": {"r²SCAN+rVV10": 2.4, "HSE06+D3(BJ)": 2.37, "rev-vdW-DF2": 2.31, "RPBE+D3(0)": 2.65}, "top_over_the_well_within_the_opening_eV": {"r²SCAN+rVV10": 0.71, "HSE06+D3(BJ)": 0.44, "rev-vdW-DF2": 0.59, "RPBE+D3(0)": 0.74}}, "agreement": {"top_over_the_free_gas": "The 4 functionals span 0.34 eV (14% of r²SCAN+rVV10's value), and agree on the sign.", "well_over_the_free_gas": "The 4 functionals span 0.018 eV (36% of r²SCAN+rVV10's value), and agree on the sign."}, "the_gas's_vibrations_per_cm": {"about": "Harmonic, with the sheet held still, and negative where imaginary. Those under about 100 are within the noise.", "at_the_top": [245, 256], "along_the_path": -120}, "what_zero_point_energy_would_add_to_the_top_eV": 0.031, "rates": {"about": "Passages a second through one opening, from the gas at 1 bar, by harmonic transition-state theory with no tunnelling: the prefactor times exp(−top/kT). The prefactor has the ideal gas's free energy, and its vibrations and zero-point energy, free and at the top, with the sheet held still and soft or imaginary modes taken as at least 50 cm⁻¹. It counts one saddle, however many alike there are, and assumes that the opening is empty, so it's rough, by a factor of ten or more. A method whose rate would exceed that at which the gas arrives at the channel is left out.", "at_25_C": {"the_gas's_entropy_J_per_mol_K": 146, "log10_of_arrivals_per_s": 8.6, "log10_of_the_prefactor_per_s": 6.0, "log10_of_the_rate_per_s": {"r²SCAN+rVV10": -33.7, "HSE06+D3(BJ)": -33.2, "rev-vdW-DF2": -32.5, "RPBE+D3(0)": -38.3}, "spread_in_decades": 5.7}, "at_400_C": {"the_gas's_entropy_J_per_mol_K": 163, "log10_of_arrivals_per_s": 8.4, "log10_of_the_prefactor_per_s": 6.2, "log10_of_the_rate_per_s": {"r²SCAN+rVV10": -11.4, "HSE06+D3(BJ)": -11.1, "rev-vdW-DF2": -10.8, "RPBE+D3(0)": -13.4}, "spread_in_decades": 2.5}}, "well_before_the_top": {"height_A": 4.71, "from_the_axis_A": 0.05, "closest_contacts_A": ["Ne to Se 3.62", "Ne to Se 3.63", "Ne to Se 3.65"], "bader_charge_e": -0.01, "largest_move_of_a_sheet_atom_A": 0.01, "cell_moment_muB": {"r²SCAN+rVV10": 4.0, "HSE06+D3(BJ)": 4.0, "rev-vdW-DF2": 4.0, "RPBE+D3(0)": 4.0}, "largest_opposed_moments_in_the_atoms'_spheres_muB": {"HSE06+D3(BJ)": [0.4, -0.16]}, "gap_between_the_cells_levels_at_Γ_eV": {"r²SCAN+rVV10": 0.37, "HSE06+D3(BJ)": 0.84}}, "well_within_the_opening": {"height_A": 0.0, "from_the_axis_A": 0.0, "closest_contacts_A": ["Ne to Se 2.75", "Ne to Se 2.75", "Ne to Se 2.75", "Ne to Se 2.75", "Ne to Se 2.75", "Ne to Se 2.75"], "bader_charge_e": -0.11, "widening_A": {"Se": 0.27}, "largest_move_of_a_sheet_atom_A": 0.35, "cell_moment_muB": 0, "gap_between_the_cells_levels_at_Γ_eV": {"r²SCAN+rVV10": 0.42, "HSE06+D3(BJ)": 0.77}}, "top_of_the_path": {"height_A": 1.65, "from_the_axis_A": 0.07, "closest_contacts_A": ["Ne to Se 2.51", "Ne to Se 2.51", "Ne to Se 2.53"], "bader_charge_e": -0.07, "widening_A": {"Se": 0.64}, "largest_move_of_a_sheet_atom_A": 0.72, "cell_moment_muB": 0, "largest_opposed_moments_in_the_atoms'_spheres_muB": {"r²SCAN+rVV10": [0.23, -0.32], "HSE06+D3(BJ)": [0.38, -0.52], "RPBE+D3(0)": [0.09, -0.14]}, "gap_between_the_cells_levels_at_Γ_eV": {"r²SCAN+rVV10": 0.19, "HSE06+D3(BJ)": 0.51}, "energy_of_deforming_the_sheet_alone_eV": 1.37}, "path": {"about": "In r²SCAN+rVV10 on the quicker settings and the coarser mesh, with the smearing's entropy. Here energies count from the first image, in which the gas is already near the sheet, at about -0.04 eV from the free gas. The images include the saddles that were climbed. The others are only roughly relaxed, on springs, and can lie a few per cent over those. Of two humps that mirror each other only one was climbed. ", "images_height_A": [4.59, 4.06, 3.55, 3.06, 2.57, 2.04, 1.65, 0.97, 0.47, 0.0, -0.46, -0.96, -1.49, -2.03, -2.56, -3.05, -3.54, -4.06, -4.59], "images_eV": [0.0, 0.06, 0.38, 1.11, 1.77, 2.33, 2.43, 2.11, 1.77, 1.64, 1.76, 2.1, 2.41, 2.33, 1.78, 1.11, 0.39, 0.06, 0.0], "images_cell_moment_muB": [4.0, 4.0, 4.0, 4.0, 0.0, 0.0, 0.0, 0.0, 0.0, 0.0, 0.0, 0.0, 0.0, 0.0, 0.0, 4.0, 4.0, 4.0, 4.0], "saddles": [{"height_A": 1.65, "eV": 2.43}]}, "structures": {"about": "Cartesian positions in Å, from r²SCAN+rVV10, of the guest and then of 24 of the sheet's atoms about its way.", "cell": [[14.884, 8.593, 0.0], [-14.884, 8.593, 0.0], [0.0, 0.0, 17.0]], "empty": ["Mo 3.31 0.02 0.00", "Se 4.95 -0.96 1.66", "Se 4.95 -0.96 -1.66", "Se -3.26 1.88 1.64", "Se -3.26 1.88 -1.64", "Se 1.57 -0.91 1.59", "Se 1.57 -0.91 -1.59", "Mo -1.61 2.92 0.00", "Se 0.03 1.91 1.59", "Se 0.03 1.91 -1.59", "Se -1.64 4.80 1.67", "Se -1.64 4.80 -1.67", "Mo 1.70 2.92 0.00", "Se 3.31 1.91 1.67", "Se 3.31 1.91 -1.66", "Mo -1.68 -2.93 0.00", "Se 0.00 -3.82 1.66", "Se 0.00 -3.82 -1.66", "Mo 1.64 -2.88 0.00", "Se -4.98 -0.98 1.67", "Se -4.98 -0.98 -1.67", "Mo -3.33 -0.07 0.00", "Se -1.64 -0.98 1.59", "Se -1.64 -0.98 -1.59"], "well_before_the_top": ["Ne -0.05 0.00 4.70", "Mo 3.31 0.01 0.00", "Se 4.95 -0.96 1.66", "Se 4.95 -0.96 -1.66", "Se -3.25 1.88 1.64", "Se -3.26 1.88 -1.64", "Se 1.57 -0.91 1.59", "Se 1.57 -0.91 -1.60", "Mo -1.61 2.92 0.00", "Se 0.03 1.92 1.59", "Se 0.03 1.91 -1.59", "Se -1.64 4.80 1.67", "Se -1.64 4.81 -1.67", "Mo 1.69 2.93 0.00", "Se 3.31 1.91 1.66", "Se 3.31 1.91 -1.66", "Mo -1.69 -2.93 0.00", "Se 0.00 -3.82 1.66", "Se 0.00 -3.83 -1.66", "Mo 1.64 -2.88 0.00", "Se -4.98 -0.98 1.67", "Se -4.98 -0.98 -1.67", "Mo -3.33 -0.07 0.00", "Se -1.64 -0.98 1.59", "Se -1.64 -0.98 -1.59"], "well_within_the_opening": ["Ne 0.00 0.00 0.00", "Mo 3.37 -0.07 0.00", "Se 5.04 -0.98 1.66", "Se 5.04 -0.98 -1.66", "Se -3.26 1.88 1.64", "Se -3.26 1.88 -1.64", "Se 1.86 -1.07 1.72", "Se 1.86 -1.07 -1.72", "Mo -1.62 2.96 0.00", "Se 0.00 2.14 1.72", "Se 0.00 2.14 -1.72", "Se -1.67 4.86 1.66", "Se -1.67 4.86 -1.66", "Mo 1.62 2.96 0.00", "Se 3.26 1.88 1.64", "Se 3.26 1.88 -1.64", "Mo -1.75 -2.88 0.00", "Se 0.00 -3.76 1.64", "Se 0.00 -3.76 -1.63", "Mo 1.75 -2.88 0.00", "Se -5.04 -0.98 1.66", "Se -5.04 -0.98 -1.66", "Mo -3.37 -0.07 0.00", "Se -1.86 -1.07 1.72", "Se -1.86 -1.07 -1.72"], "top_of_the_path": ["Ne -0.05 0.05 1.87", "Mo 3.43 -0.08 0.09", "Se 5.13 -1.02 1.68", "Se 4.97 -0.98 -1.68", "Se -3.29 1.90 1.70", "Se -3.21 1.85 -1.56", "Se 2.13 -1.24 1.88", "Se 1.61 -0.93 -1.36", "Mo -1.65 3.03 0.10", "Se 0.01 2.55 1.93", "Se 0.00 1.85 -1.29", "Se -1.68 4.97 1.69", "Se -1.64 4.80 -1.68", "Mo 1.67 3.03 0.11", "Se 3.30 1.90 1.70", "Se 3.22 1.86 -1.57", "Mo -1.79 -2.96 0.10", "Se 0.00 -3.82 1.70", "Se 0.00 -3.72 -1.57", "Mo 1.78 -2.94 0.09", "Se -5.14 -1.03 1.69", "Se -4.98 -0.98 -1.68", "Mo -3.45 -0.09 0.10", "Se -2.19 -1.28 1.92", "Se -1.60 -0.93 -1.30"]}, "notes_on_the_results": {"doubts": ["1 of the proposed minima didn't relax in DFT, and could be lower."]}, "run_times": ["r²SCAN+rVV10 relaxations of the perfect sheet's unit in VASP, at eight lattice constants (3 atoms): 997 s on 32 vCPUs (AMD EPYC).", "r²SCAN+rVV10 relaxation in VASP, with any trials of other spin states, 5 runs (80 to 81 atoms): 4,915 to 19,333 s each on 32 vCPUs (AMD EPYC, Intel Xeon).", "a search for resting places and paths, by the learned potential PET-MAD-S 1.6 (81 atoms): 345 s on 8 vCPUs (AMD EPYC).", "r²SCAN+rVV10 relaxation of one image across its path, in VASP, 19 runs (81 atoms): 1,569 to 8,623 s each on 16 vCPUs (AMD EPYC, Intel Xeon).", "r²SCAN+rVV10 search for a saddle in VASP, with the guest's vibrations and any trials of other spin states there (81 atoms): 5,530 s on 32 vCPUs (Intel Xeon).", "single points in VASP, with any trials of other spin states, by r²SCAN+rVV10, rev-vdW-DF2, RPBE+D3(0), 4 runs (80 to 81 atoms): 20,138 to 33,617 s each on 16 vCPUs (AMD EPYC, Intel Xeon).", "single points in VASP, with any trials of other spin states, by r²SCAN+rVV10, HSE06+D3(BJ), 4 runs (80 to 81 atoms): 14,012 to 25,499 s each on 32 vCPUs (AMD EPYC).", "single points in VASP, with any trials of other spin states, by r²SCAN+rVV10 (80 atoms): 19,146 s on 16 vCPUs (Intel Xeon).", "single points in VASP, with any trials of other spin states, by r²SCAN+rVV10, rev-vdW-DF2, RPBE+D3(0) (1 atoms): 233 s on 8 vCPUs (AMD EPYC).", "single points in VASP, with any trials of other spin states, by r²SCAN+rVV10, HSE06+D3(BJ) (1 atoms): 179 s on 8 vCPUs (AMD EPYC).", "single points in VASP, with any trials of other spin states, by r²SCAN+rVV10 (1 atoms): 58 s on 8 vCPUs (AMD EPYC)."]}